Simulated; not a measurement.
{"film": "amorphous Ga–Zn oxide (Ga:Zn = 5:1)", "defect": "one added H", "series": "Added H atoms in amorphous Ga–Zn oxide (Ga:Zn = 5:1), from site to site", "method": "Plane-wave PAW DFT in our DFT code, at the one k-point (¼, ¼, ¼) and at the film's own fixed lattice. r²SCAN found the structures, with the middle of a smooth cutoff at 330 eV in the searches and then at 540 eV. HSE06, DD-PBE0 and HISS are single points at those structures, at 510 eV. DD-PBE0 has 1/ε∞ = 0.309 of exact exchange, by the film's calculated ε∞, and HISS is a double range-separated hybrid. An even number of electrons was relaxed without spin, and then tested for a lower magnetic state in r²SCAN, but in the hybrids only at saddles with a narrow gap. \"HSE06, relaxed\" is no single point, but has each structure converged again in HSE06. At each charge DFT relaxed starting structures about the site, and for a full shell that stayed there a learned potential proposed more. The lowest form at the site was taken, which needn't be the lowest in the cell. Where hops were searched, it then settled, step by step, into any lower minimum that it reaches with its electrons kept, either over less than 0.2 eV or, if that minimum is no hop away, by a way no higher than its lowest hop. Values are for the settled form unless they say otherwise. H was searched throughout one sphere, of radius 3.5 Å about an O, so its forms lie at different places. At +1 it's a hydroxyl. At −1 it was searched as H⁻ on metal, and separately as a hydroxyl beside two electrons that metals trap within 4.2 Å of the H, and a level takes the lower of those in each method unless it says otherwise. That second search mostly began by drawing two metals together as the O between them made way. It had no learned potential, hops or settling, so how fast its form arises is unknown, and charge 0 wasn't started from it. A formation energy has the Fermi level at the conduction edge, counts O from ½O₂ and H from ½H₂ at rest, and has Kumagai and Oba's correction for a charge's images. A level (q/q′) is the Fermi level at which those charges tie. Levels are counted from the same method's conduction edge in the perfect cell, with its atoms at rest, so a negative one is in the gap and a positive one in the band. That edge is at Γ, from a 2×2×2 mesh. Electrons that spread over more than a quarter of the atoms are the band's, and give no value. Atoms' shares and charges, lengths and harmonic wavenumbers are r²SCAN's. A free energy adds the ideal gas and three modes for each atom that comes or goes, and no other change in the film's vibrations or edges. To see whether the glass itself had relaxed, each full shell's form was undone, with any missing O put back in the best of up to 25 holes. A form one hop away wasn't, and may include such a gain. It's the end of one of the lowest few hops, and others may end lower. In, Ga and Zn count as bonded to O within 2.65, 2.35 and 2.5 Å, and to H within 2.45, 2.2 and 2.25. A bond to O is broken or made if it passes that by 0.15 Å on both sides. Coordinates are in Å from the O, the vacant site, the H or the middle of two H.", "film's_making": "The film is modelled by 8 cubic, periodic and stoichiometric cells of 174 atoms, with no surface and no hydrogen of their own. A learned potential cooled each from a melt, at 10 K/ps from 1,900 to 700 K, at no pressure. r²SCAN relaxed the cells to zero pressure, though a cube keeps a shear stress of about 1 GPa, and aged them: it put a vacancy (neutral, and +2) or a proton at each O, or a hydride beside each metal atom, relaxed, undid that and relaxed again, and kept any form that was over 0.04 eV lower with no O–O or metal–metal bond. A wider search can still find lower ones. A sputtered or ALD film isn't made so, and its structure may differ.", "known_errors": "At 34 sites r²SCAN's search was repeated with twice the effort and another seed. Of their 60 forms, 49 kept their energy within 0.05 eV. Seven came out lower, by up to 0.4 eV (about 30% of r²SCAN's gap), and four higher, by up to 0.75. Forms in five compositions were relaxed again in cells eight times as large, in r²SCAN at the lower cutoff and with no new search. Some bare vacancies then gave their electrons to the band, and fell by 0.4 to 1.5 eV (30% of r²SCAN's gap or more), so the small cell can hold forms that a film wouldn't. They were all three neutral ones whose filled level lay within 0.3 eV of the conduction edge, three of 13 from there to 0.7, and seven of nine at +1 within 0.6, but none of 13 deeper forms. With electrons kept at the defect, 39 levels moved by 0.05 eV (root mean square; 4% of that gap), and 81 formation energies by 0.06, but 20 others, in which more than five atoms move over 0.5 Å, by 0.18 (15%). At the same structures, 16 r²SCAN levels differed in VASP by 0.04 eV, and 40 formation energies by 0.07 (root mean squares; 3 and 5% of the gap). From each method's conduction edge, 29 levels lay on average 0.57 eV higher in r²SCAN than in the RPA with G₀W₀'s edge, and 0.40 higher in HSE06 (19 and 14% of G₀W₀'s gap). DD-PBE0's and HISS's differed from the RPA's by 2 and 5% of it (root mean squares), though their gaps are 17% wider. Those tests were made before the hydroxyl was searched at −1. With about twice the starts its energy stayed within 0.05 eV at 17 of 24 sites, fell at six, by up to 0.3 eV (about 25% of r²SCAN's gap), and rose at one, by 0.4. A site then also starts from the whole cell's other minima, which lowered about one in eight, by a median of 0.3 eV and up to 1.2. Others may be missed by as much. In cells eight times as large, 20 forms with two electrons trapped beside one H were relaxed again too. Five of the nine whose filled level lay over r²SCAN's conduction edge or within 0.3 eV of it gave them to the band, but none of 11 deeper ones. With their electrons kept, their levels moved by 0.05 eV (root mean square; 3% of r²SCAN's gap). With the hydroxyl, 13 r²SCAN levels differed in VASP by 0.02 eV (2% of the gap), and 11 lay on average 0.57 eV over the RPA's, HSE06's 0.36 over, DD-PBE0's 0.04 under and HISS's 0.06 over (19, 12, 1 and 2% of G₀W₀'s gap). The correction for images puts its whole charge at the H, which by a model of two point charges lowers its level by about 0.02 eV.", "lab_check": "We found no measured thermodynamic level or formation energy of this defect in an amorphous film, so those and their trends with composition are unchecked. r²SCAN and HSE06 make H a shallow donor in crystalline ZnO, In₂O₃ and β-Ga₂O₃, as H or muonium is observed to be, while DD-PBE0 and HISS put its (+1/−1) level 0.3 eV under β-Ga₂O₃'s conduction edge. In dense amorphous InGaZnO₄ each method makes the lowest H⁺ stabler than the lowest H⁻ up to the conduction edge, in all eight cells, and in HSE06 no neutral atom was stable at any of 58 sites, as measured carriers and muons imply. A hydroxyl beside two trapped electrons, which was searched after that check, is stabler than the cell's lowest H⁺ at the edge in one of them in DD-PBE0 and HISS, and in none in r²SCAN or HSE06. With no bar set, H⁻'s filled level there (at the 50 or so sites where it stood out from the valence band) was on average 27% shallower in HSE06 than a measured state that grows with H but may be OH's, and 3 to 6% deeper in HISS and DD-PBE0. Five of hydrogen's harmonic wavenumbers in crystalline ZnO and In₂O₃ were 5.3% from measured ones in r²SCAN (root mean square, with the stretches' anharmonicity taken out), which just misses our bar of 5%. HSE06's gap of amorphous InGaZnO₄ is 21% under measured ones, and DD-PBE0's and HISS's are 8 to 9% over.", "cell": {"atoms": "Ga60 Zn12 O102", "side_Å": 12.86, "film's_density_g/cm³": 5.2}, "site": "cell 7, site 72, an O that was chosen at random, apart from its cell's others", "cell's_gap_eV": {"r²SCAN": 2.26, "HSE06": 3.5, "DD-PBE0": 4.81, "HISS": 4.45, "HSE06, relaxed": 3.53}, "calculated_static_permittivity_in_the_correction": 11.0, "charges": [{"charge": "+1", "starting_structures": "60, of which 9 went to another place or bonding", "hydrogen_is": "a hydroxyl", "hydrogen": [{"nearest_O_Å": 1.005, "next_O_Å": 1.61, "between_those_O_Å": 2.57, "nearest_O's_metals": "Ga at 1.96 Å (5 O), Ga at 1.97 Å (5 O)", "Bader_charge_e": 0.62}], "from_the_chosen_site_Å": 3.92, "film's_change": {"furthest_move": "O by 0.85 Å", "move_over_0.5_Å": "2 O", "bonds_broken": "2 Ga–O"}, "atoms_within_3.5_Å_xyz": "H 0.00 0.00 0.00; O -0.56 -0.29 0.78; O 0.37 0.85 -1.32; Ga -2.01 -1.18 -0.18; Ga 0.08 0.91 2.20; Ga -0.57 2.28 -0.75; Ga -0.10 -0.38 -2.56; O -0.27 2.52 1.08; O -1.84 -0.78 -2.02; O -0.70 -2.78 -0.25; O 2.77 -0.71 1.23; O -3.25 0.28 0.44; O 0.61 -0.51 3.23; Ga 1.71 -1.66 2.38; O 0.77 -2.00 -2.62", "H's_wavenumbers_cm⁻¹": [2925, 1369, 839], "formation_energy_eV": {"r²SCAN": -0.16, "HSE06": 0.01, "DD-PBE0": 0.49, "HISS": 0.21, "HSE06, relaxed": 0.04}, "of_which_the_images'_correction_in_r²SCAN_eV": 0.12, "to_add_for_a_free_energy_eV": {"for its H, against 0.05 bar of H₂": {"100 °C": 0.44}}}, {"charge": "0", "searched_without": "any start from the hydroxyl beside trapped electrons, which with one electron may be a form too, and the lowest", "starting_structures": "2, of which 2 gave electrons to the conduction band", "no_form": "r²SCAN found none here, and the hybrids weren't tried."}, {"charge": "−1", "searched_as": "H⁻ on metal", "starting_structures": "45, of which 6 went to another place or bonding and 10 gave electrons to the conduction band", "hydrogen_is": "H on metal", "hydrogen": [{"nearest_O_Å": 2.369, "its_metals": "Ga at 1.55 Å (4 O)", "Bader_charge_e": -0.43}], "from_the_chosen_site_Å": 2.57, "film's_change": {"furthest_move": "O by 0.93 Å", "move_over_0.5_Å": "4 O", "bonds_broken": "3 Ga–O", "bonds_made": "1 Ga–O and 1 Zn–O"}, "atoms_within_3.5_Å_xyz": "H 0.00 0.00 0.00; Ga -1.11 -0.20 1.06; O 0.31 2.10 -1.06; Ga 0.31 0.70 -2.26; O 1.55 -0.55 -1.73; O 0.05 -0.92 2.44; Ga 1.06 -2.17 -1.00; O -0.75 -2.40 -0.77; O -2.59 -0.53 -0.20; O -1.69 1.35 1.84; Ga -1.97 -1.38 -1.74; O 2.40 1.36 1.31; Ga 2.04 2.26 -0.29; O 1.66 -2.49 0.72; O -1.20 -0.12 -2.83; Zn 1.68 0.07 2.81", "H's_wavenumbers_cm⁻¹": [1990, 760, 710], "highest_filled_Kohn–Sham_level_with_over_8%_on_H,_where_near_or_over_the_valence_edge_eV": {"r²SCAN": -1.58, "HSE06": -2.56, "DD-PBE0": -3.8, "HISS": -3.41, "HSE06, relaxed": -2.56}, "formation_energy_eV": {"r²SCAN": 1.01, "HSE06": 0.8, "DD-PBE0": 0.22, "HISS": 0.34, "HSE06, relaxed": 0.75}, "of_which_the_images'_correction_in_r²SCAN_eV": 0.14, "to_add_for_a_free_energy_eV": {"for its H, against 0.05 bar of H₂": {"100 °C": 0.33}}}, {"charge": "−1", "searched_as": "a hydroxyl beside two trapped electrons", "starting_structures": "83, of which 23 went to another place or bonding, 7 gave electrons to the conduction band and 1 trapped their charge elsewhere in the film", "hydrogen_is": "a hydroxyl", "hydrogen": [{"nearest_O_Å": 0.967, "next_O_Å": 2.25, "between_those_O_Å": 2.65, "nearest_O's_metals": "Ga at 1.89 Å (4 O), Ga at 2.10 Å (6 O)", "Bader_charge_e": 0.59}], "trapped_electrons": {"of_the_highest_filled_level": "Ga with 3 O has 21% (and gains 0.65 e), Ga with 3 O has 19% (and gains 0.54 e)", "closest_of_those_metals": "Ga–Ga at 2.43 Å, against 3.14 in the perfect film"}, "from_the_chosen_site_Å": 3.36, "film's_change": {"furthest_move": "O by 2.01 Å", "move_over_0.5_Å": "2 O and 1 Ga", "bonds_broken": "5 Ga–O", "bonds_made": "2 Ga–O"}, "atoms_within_3.5_Å_xyz": "H 0.00 0.00 0.00; O -0.21 0.53 0.78; O -1.78 0.34 -1.34; Ga 1.09 0.35 2.14; Ga -2.19 1.09 0.36; O 0.84 1.76 -1.72; O 0.86 -1.05 -2.29; Ga -0.31 0.66 -2.75; O 2.62 -1.18 0.10; O 1.02 -1.52 2.26; Ga 0.37 2.94 -0.35; O -2.70 -0.68 1.34; O -1.51 2.78 -0.35; Ga 2.56 -0.93 -1.74; Ga 1.79 -2.60 0.92; O 2.74 1.04 1.64; Ga -2.42 -1.15 -2.15", "H's_wavenumbers_cm⁻¹": [3727, 995, 533], "trapped_electrons'_Kohn–Sham_level_eV": {"r²SCAN": -0.96, "HSE06": -1.72, "DD-PBE0": -2.88, "HISS": -2.37, "HSE06, relaxed": -1.76}, "formation_energy_eV": {"r²SCAN": 1.11, "HSE06": 0.93, "DD-PBE0": 0.46, "HISS": 0.8, "HSE06, relaxed": 0.89}, "of_which_the_images'_correction_in_r²SCAN_eV": 0.12, "to_add_for_a_free_energy_eV": {"for its H, against 0.05 bar of H₂": {"100 °C": 0.44}}, "relaxed_at_+1,_in_r²SCAN_at_the_lower_cutoff": {"over_the_form_given_at_+1_eV": 1.7, "film's_furthest_atom_from_its_first_place_Å": 1.43}}], "level_(+1/−1)_from_the_conduction_edge_eV": {"r²SCAN": 0.59, "HSE06": 0.39, "DD-PBE0": -0.14, "HISS": 0.06, "HSE06, relaxed": 0.36}, "that_level_with_each_form_at_−1_eV": {"searched as H⁻ on metal": {"r²SCAN": 0.59, "HSE06": 0.39, "DD-PBE0": -0.14, "HISS": 0.06, "HSE06, relaxed": 0.36}, "searched as a hydroxyl beside two trapped electrons": {"r²SCAN": 0.64, "HSE06": 0.46, "DD-PBE0": -0.01, "HISS": 0.29, "HSE06, relaxed": 0.43}}, "stable_charge_at_the_conduction_edge,_before_any_hop": {"r²SCAN": "+1", "HSE06": "+1", "DD-PBE0": "−1", "HISS": "+1", "HSE06, relaxed": "+1"}, "those_methods_agree_on_it": false, "notes": ["At charge +1, it settled outside the places or the bonding that were searched, and the values are for where it went.", "At charge +1, the film doesn't go back once the defect is undone, but in r²SCAN stays 0.16 eV over where it began.", "In the second form at −1, the film doesn't go back once the defect is undone, but in r²SCAN stays 1.87 eV over where it began."], "note_on_the_runs": "A run of rough relaxations has up to four, with the time of all and the steps of the longest.", "run_times": ["rough r²SCAN relaxations of a search, in our DFT code, 31 runs (174 to 175 atoms): 52 to 2,195 s each on 4 vCPUs (AMD EPYC, Intel Xeon).", "relaxations with a learned potential, and not DFT, 2 runs (175 atoms): 5 s each on one shared H100.", "rough r²SCAN relaxations of a search, in our DFT code (174 atoms): 79 s on 8 vCPUs (AMD EPYC 9755).", "r²SCAN relaxation and single point, in our DFT code, 5 runs (174 to 175 atoms): 12 to 23 s each on one H100.", "single points in HSE06, DD-PBE0, HISS, with the search for lower states, in our DFT code, 4 runs (174 to 175 atoms): 38 to 52 s each on one H100.", "HSE06 relaxation and single point, in our DFT code, 4 runs (174 to 175 atoms): 22 to 26 s each on one H100.", "r²SCAN force constants by finite differences, in our DFT code, 3 runs (175 atoms): 284 to 695 s each on 8 vCPUs (AMD EPYC 9755).", "rough r²SCAN relaxations of a search, in our DFT code, 25 runs (174 to 175 atoms): 11 to 51 s each on one H100.", "the molecule H₂ in each method, in our DFT code (2 atoms): 41 s on one H200.", "r²SCAN relaxation and single point, in our DFT code (174 atoms): 319 s on 8 vCPUs (Intel Xeon).", "single points in r²SCAN, HSE06, DD-PBE0, HISS, with the search for lower states, in our DFT code (174 atoms): 127 s on one H100.", "single points in HSE06, with the search for lower states, in our DFT code (174 atoms): 41 s on one H100."]}